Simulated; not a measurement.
{"formula": "Nb4SnGeC2", "space_group": "P-6m2", "property": "optical response and colour of a metal", "method": {"name": "r²SCAN", "program": "dft", "known_error": "In our tests on 21 metals, its reflectance near 633 nm missed the measured one by 4 percentage points in the median, but by 19 to 28 in copper, TiN and AuAl₂, and in an earlier test by 38 in VN."}, "notes": ["The spectrum is that of independent particles, without local fields or spin–orbit coupling. The free electrons' damping isn't calculated, but taken as 0.1 eV. The transitions between bands are smeared by 0.1 eV, and their lifetimes, which would smooth peaks and dips, are left out.", "A reflectance is a flat surface's at normal incidence, and the colour is that of its mirror reflection in daylight. They and ε are means over polarisations. The film is free-standing and has that mean ε, and the sunlight is AM1.5G. The sphere is far smaller than the wavelength, and a value for a range is a mean over photon energy. The dip is the lowest clear local minimum from 390 to 750 nm, and its place is only rough.", "The lowest plasmon is taken as the first energy at which ε₁ rises through zero with an ε₂ under 2, or under 5 if that zero is sharp. The strongest peak of energy loss can lie far higher. Over 8 eV ε₁ often grazes zero, so the plasmon can be many eV wide, and another zero could have counted. Its energy hasn't been tested against measurement.", "The remaining notes are on the crystal's structure and ground state.", "r²SCAN puts grey tin, the reference for Sn, about 0.1 eV per atom too far below white tin, the metal (against the real difference in Mehl et al., arXiv:2010.07168). So a metal's formation energy can be about 0.1 eV too high for each Sn atom, as our fit to measured intermetallics also finds, with a wide scatter. That changes its energy above the hull only where elemental Sn is a competing phase."], "structure": {"cell": {"a": 3.258, "c": 13.157}, "sites": [["Nb", "2g", 0, 0, 0.3507], ["Nb", "2h", "1/3", "2/3", 0.1752], ["Sn", "1a", 0, 0, 0], ["Ge", "1d", "1/3", "2/3", 0.5], ["C", "2i", "2/3", "1/3", 0.2621]], "relaxed_in": "r²SCAN", "starting_structure": "a calculated one from the Open Quantum Materials Database"}, "values": {"unscreened_plasma_energy_of_free_electrons_eV": 4.63, "least_unscreened_plasma_energy_over_polarisations_eV": 3.38, "polarisation_of_plasmon_and_onset": "across c", "lowest_plasmon_eV": 20.57, "interband_onset_eV": null, "reflectance_percent": {"450 nm": 48, "550 nm": 50, "633 nm": 49, "650 nm": 49}, "permittivity_at_633_nm": {"ε1": 1.6, "ε2": 19}, "dip_in_reflectance": {"wavelength_nm": 480, "reflectance_percent": 46}, "interband_ε2": {"0.5 eV": 49, "0.75 eV": 52, "1 eV": 45, "1.25 eV": 36, "1.5 eV": 22, "2 eV": 18, "3 eV": 18, "5 eV": 12}, "colour_CIELAB": {"L*": 76, "a*": 0, "b*": 2, "C*": 2}, "sunlight_absorbed_by_an_opaque_piece_percent": 42, "daylight_through_a_10_nm_film_percent": 26, "width_of_hyperbolic_range_eV": 0.0, "absorption_of_a_small_sphere_in_water_um2_per_um3": {"400 to 700 nm": 13, "700 to 1350 nm": 5.2}, "mean_interband_ε2_from_800_to_2500_nm": 42}, "ground_state": {"method": "r²SCAN", "program": "dft", "energy_above_hull_meV_per_atom": 39, "magnetic_order": "none"}, "notes_on_the_results": {"notes": ["The free electrons' plasma energy is 4.63 eV (5.1 across c and 3.4 along c). The plasmon is given for light polarised across c, where the crystal conducts best. That polarisation's ε₁ first rises through zero at 1.85 eV, but with an ε₂ of 12 that is too damped to count as a plasmon. The lowest zero that is sharp, or has little loss, is the plasmon at 20.57 eV.", "Up to 8 eV, the mean ε₂ of the transitions between bands has a local peak of 54 at 0.7 eV. For light polarised across c, the ε₂ of the transitions between bands is already over 1 at 0.3 eV, the lowest energy that is looked at, so no onset is given. A clear window, in which it stays under 1 just above the plasmon, is looked for only where the plasmon lies under 5 eV.", "At 633 nm, by axis, ε is 3.3 + 13i across c and −1.7 + 29i along c. Depending on the polarisation, it reflects 43% across c and 60% along c, a contrast of 17 points.", "The absorption of a small sphere of it in water has no strong, clear peak between 0.5 and 5 eV, but rises to 40 μm² per μm³ by 5 eV. The sphere's plasmon needs ε₁ near −3.5 and a small ε₂.", "From 4.70 eV to 6.05 eV, ε₁ is negative for one polarisation and positive for another, and that is the widest of several such stretches. But to count as hyperbolic it has to be larger in size than ε₂ in both, and no such range is 0.05 eV wide. Within that stretch it comes nearest at 5.69 eV, where ε is −2.6 + 11i across c and 2.9 + 12i along c."]}, "run_times": {"this_property": ["r²SCAN single point with independent-particle optics (8 atoms, 676 k-points, 104 bands, k·p interpolation between the k-points): 63 s on 4 vCPUs (AMD EPYC)."]}}